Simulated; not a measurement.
{"formula": "LiSeF5", "space_group": "Cc", "property": "point defect", "of": {"defect": "Cu on Li's site"}, "method": {"name": "r²SCAN supercell at one k-point, searched from several starting structures in PBEsol, corrected for its size, and set against HSE06's band edges", "program": "VASP 6.6.1, with our DFT code for the band edges and the permittivity, and pydefect 0.10.1 for the correction", "known_error": "Twenty-nine levels of Ti to Cu, nearly all in tetrahedral semiconductors, were 0.2 eV from measured ones on average, but both in gaps of over 3.5 eV were 0.8 too high; formation energies were 0.5 eV off for Schottky and Frenkel pairs, nearly all in halides, and a like calculation of neutral oxygen vacancies was 0.8 eV off."}, "notes": ["Charges from +2 to −2 were calculated, in a supercell of 70 atoms whose images lie 9.8 Å apart. There, at one mean-value k-point, away from Γ, VASP relaxed 17 defect structures with PBEsol, and then, with r²SCAN, the best at each charge that the defect held. A relaxation stops, often at its first step in the second functional, once it is predicted to gain under 4 meV more in the first or 8 meV in the second, and that gain is counted. One that runs out of steps may have up to 50 meV left. The size correction (after Kumagai and Oba) uses a static permittivity of 3.4 to 6.6 by axis.", "Each charge's spin was chosen at a k-point that splits degenerate levels, and in PBEsol unless another came close there, so a higher one may be the true one. An electron that might trap itself beside it wasn't sought. Only the nearest neighbours are listed, so longer bonds may be left out.", "The remaining notes are on the crystal's structure and ground state.", "The gap of a halide in r²SCAN is typically 25 to 35% too narrow, by our tests."], "caution": "Some of these results are doubtful; see the notes after them.", "values": {"stable_charges": null, "transition_levels": null, "formation_energy_with_fermi_level_at_valence_band_top_eV": null, "formation_energy_with_fermi_level_in_mid_gap_eV": null}, "structure": {"cell": {"a": 8.837, "b": 6.774, "c": 7.077, "beta": 112.14}, "sites": [["Li", "4a", 0, 0.156, 0], ["Se", "4a", 0.224, 0.2759, 0.724], ["F", "4a", 0.0928, 0.3332, 0.8723], ["F", "4a", 0.1459, 0.0149, 0.6926], ["F", "4a", 0.3274, 0.4807, 0.3039], ["F", "4a", 0.3883, 0.2027, 0.6329], ["F", "4a", 0.3586, 0.1935, 0.9544]], "relaxed_in": "r²SCAN", "starting_structure": "a calculated one from the Alexandria database"}, "ground_state": {"method": "r²SCAN", "program": "our DFT code", "energy_above_hull_meV_per_atom": 14, "magnetic_order": "none"}, "notes_on_the_results": {"notes": ["The band edges are HSE06's, by our DFT code, 7.2 eV apart. Aligned by the mean electrostatic potential, HSE06's valence-band top lies 0.70 eV below r²SCAN's, and its conduction-band bottom 0.48 eV above r²SCAN's, whose gap is 5.97 eV with the supercell's settings. Unless it is said below, a deep level stays put while those edges move, so its depth changes by that edge's shift.", "The defect's levels aren't settled, since at a charge of +2 a run didn't finish or didn't settle, and at a charge of −1 and −2 the whole cell rearranged. Started from the same rearrangement, the perfect supercell gains nothing that matters in PBEsol, so the rearrangement is the defect's own, and reaches too far for this cell.", "The study goes on without counting those runs of the defect, so none of the numbers below is settled. That leaves no calculated state at a charge of −1 and −2, though one there may be stable. It may lie far lower, so any formation energy below may be far too high, and any charge beyond those that were calculated is a guess. As the Fermi level rises through the gap, the defect's charge goes from +2 to +1, then 0. (+2/+1) lies 0.34 eV above the valence-band top and 6.82 eV below the conduction-band bottom. (+1/0) lies 3.31 eV above the valence-band top and 3.85 eV below the conduction-band bottom.", "At a charge of 0, it has 4 F at 1.97 to 2.12 Å, where Li had 4 F at 1.87 Å, and lies 0.3 Å off the site. At a charge of +1, with one unpaired electron and 77% of the atoms' spin on one Cu, it has 5 F at 1.85 to 2.17 Å, where Li had 4 F at 1.87 Å, and lies 0.6 Å off the site, and 2 F atoms have moved 0.7 to 0.9 Å off their sites. At a charge of +2, with two unpaired electrons and 54% of the atoms' spin on one Cu, it has 5 F at 1.83 to 1.92 Å, where Li had 4 F at 1.87 Å, and lies 0.5 Å off the site, and one F atom has moved 1.0 Å towards the defect's site.", "Formation energy, not settled: 1.43 eV with the Fermi level in mid-gap (−2.22 eV at the valence-band top and 1.43 eV at the conduction-band bottom), under the conditions of growth that favour the defect most, with chemical potentials, counted from the elements at 0 K, of −0.99 eV for Cu and −4.09 eV for Li, in equilibrium with elemental Se, solid LiF from the Materials Project, solid SeF₄ from the Materials Project and solid CuF₂ from the Materials Project. Where the energy is below zero, the defect would form until it had moved the Fermi level. These energies put the crystal 14 meV per atom above its competing phases of other formulas, which is within the functional's error, so it is taken as level with them, which narrows the chemical potentials' range or fixes them.", "At a charge of +1 the defect can capture an electron from the conduction-band bottom, which frees 3.85 eV. Its luminescence isn't settled, since its levels aren't, so these numbers are only for information. The atoms then move, by 11.7 amu^½ Å in mass-weighted distance, and give 1.61 eV to phonons, so the emission peaks at 2.24 eV. Of that relaxation, 0.48 eV is the correction for the cell's size, mostly for the ions' polarisation beyond it. The motion and its forces are only those within the cell. By the forces that set off that motion, the phonons' mean energy is 46 meV, and so the Huang–Rhys factor is 35. That makes the band 0.64 eV wide at half its height in the cold, and 0.76 eV at 300 K. The two states' parabolas cross 0.78 eV up, which is the classical barrier to capture without light. Any error in HSE06's gap passes into these energies.", "At a charge of +2, −1 and −2 at least one starting structure didn't settle, or rearranged the whole cell, and is left out. Where Cu has a partly filled d or f shell, its levels are less sure, since r²SCAN misplaces such a shell.", "These further numbers aren't settled. States at a charge of −1 and −2 aren't counted, since the whole cell rearranged. If they are counted, then by r²SCAN's own states, at +2, +1, 0, −1 and −2, (0/−1) lies 2.70 eV below the conduction-band bottom, and (−1/−2) lies 2.18 eV below the conduction-band bottom.", "The remaining notes are on the crystal's structure and ground state.", "The crystal's relaxation moved far from the starting structure."]}, "run_times": {"this_property": ["Our DFT code, r²SCAN single point (14 atoms, 48 k-points): 17 s on 4 vCPUs (Intel Xeon).", "Our DFT code, HSE06 single point with band energies (14 atoms, 30 k-points, bands at 4 k-points): 98 s on 16 vCPUs (Intel Xeon).", "Our DFT code, r²SCAN single point with band energies (14 atoms, 128 k-points, bands at 4 k-points): 28 s on 4 vCPUs (Intel Xeon).", "Our DFT code, r²SCAN DFPT Γ-point phonons, permittivity and Born charges with their ground state (14 atoms, 48 k-points, further k-points of its own for the field's response): 36 s on 16 vCPUs (Intel Xeon).", "pydefect, finite-size charge corrections, 17 runs: 2 to 3 s each on 4 vCPUs (AMD EPYC), summing to 46 s.", "Its runs, timed or not, include those on the perfect crystal, and any on an element, but not those behind its hull of competing phases."]}}